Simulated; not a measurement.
{"material": "amorphous B₄₉Si₄₀P₁₁ oxide", "family": "silicate glasses and oxynitrides", "design": {"base": "B", "second": "P", "second_percent": 11, "third": "Si", "third_percent": 40, "fourth": null, "fourth_percent": 0, "nitrogen": 0}, "nominal_atomic_percent": {"B": 17.44, "O": 64.41, "P": 3.91, "Si": 14.23}, "method": "One cell of this glass, which learned potentials quenched from the melt and DFT then relaxed. One cell's values scatter about the glass's. Springs kept the hot anions from pairing. So fast a quench leaves more disorder than a real glass has, and the composition may really crystallise or unmix. VASP then calculated the cells in r²SCAN+rVV10 at one k-point, without spin. A learned potential proposes how the ions follow a strain or a field, and directions in which it slides are pinned. That can leave one cell's modulus a fifth too high. The moduli are Voigt's averages, an upper bound. Neighbours are counted within 1.32 times the cation's usual distance to its three nearest anions, and their means are over the cations. The mean bond length averages each kind of bond's median. The formation energy is from the elements' crystals and molecules, with no correction. The electrons' responses are plain r²SCAN's. The spectrum is of independent electrons on a finer mesh, with the empty bands raised by HSE06's shift. Tauc's line is fitted where α is 30,000 to 200,000 per cm, and no gap is given where it ends well below the cells' lowest transitions. The index is at 633 nm, from ε∞ in a finite field, with that spectrum's dispersion.", "check_against_measurements": {"summary": "Against measurements on dense films and bulk glasses of oxides and oxynitrides, this method's mean error, and its root-mean-square error in a change, were: density 1% low and 5% (45 cases); Young's modulus 18% low and 21% (29 cases); index 1% high and 3% (34 cases); dielectric constant κ 3% low and 37% (76 cases); Tauc gap 13% low and 23% (31 cases, and 1 with no value). Over amorphous materials of all sorts, they were 1% high and 2% for 50 bond lengths, and 1% high and 13% for 53 coordination numbers. No formation energy or thermal conductivity was compared.", "properties": {"density": {"bar": "met", "least_change_taken_as_resolved": "12%"}, "Young's modulus": {"bar": "missed, with an error in a change of 21% (23% among films), against a bar of 11% and 64% for predicting no change", "least_change_taken_as_resolved": "26%"}, "refractive index": {"bar": "missed, with an error in a change of 4.1% among films, against a bar of 3.5% and 19% for predicting no change", "least_change_taken_as_resolved": "7%"}, "dielectric constant κ": {"bar": "missed, with an error in a change of 37% (45% among films), against a bar of 15% and 90% for predicting no change", "least_change_taken_as_resolved": "57%"}, "Tauc gap": {"bar": "missed, with an error in a change of 23%, against a bar of 9% and 39% for predicting no change", "least_change_taken_as_resolved": "26%"}, "mean bond length": {"bar": "missed, with an error in a change of 2.7% among films, against a bar of 2% and 22% for predicting no change", "least_change_taken_as_resolved": "4%"}, "mean coordination number": {"bar": "missed, with an error in a change of 13% (15% among films), against a bar of 10% and 69% for predicting no change", "least_change_taken_as_resolved": "17%"}}}, "atoms_in_the_cell": {"B": 18, "O": 67, "P": 4, "Si": 15}, "density_g_per_cm3": 2.219, "youngs_modulus_gpa": 47.455, "mean_coordination": 3.595, "mean_bond_length_angstrom": 1.506, "formation_energy_ev_per_atom": -2.688, "static_dielectric_constant": 3.933, "refractive_index": 1.494, "tauc_gap_ev": 7.942, "bulk_modulus_gpa": 25.001, "shear_modulus_gpa": 20.046, "electronic_dielectric_constant": 2.208, "hse06_gap_between_levels_at_gamma_ev": 7.126, "failures": [], "structure_from_the_learned_potential": {"cubic_cell_side_angstrom": 11.059, "positions_angstrom": {"B": [[6.625, 8.066, 6.118], [9.994, 0.661, 10.02], [3.967, 3.324, 4.397], [7.354, 0.644, 7.397], [10.144, 4.969, 4.49], [7.956, 6.922, 7.812], [10.352, 3.066, 9.821], [7.464, 0.112, 9.872], [3.579, 0.288, 1.241], [2.683, 1.997, 2.7], [0.79, 0.726, 6.587], [5.273, 5.28, 3.335], [9.568, 10.603, 6.889], [9.599, 8.635, 0.503], [3.306, 8.883, 1.017], [9.897, 8.308, 7.745], [0.282, 9.66, 9.083], [2.956, 5.255, 4.873]], "O": [[4.261, 5.756, 0.352], [7.259, 6.69, 8.973], [1.2, 7.886, 5.736], [3.816, 2.436, 3.34], [8.684, 8.139, 10.717], [4.112, 4.788, 3.935], [6.636, 6.809, 0.483], [1.528, 5.67, 7.77], [0.017, 8.518, 8.391], [3.515, 5.789, 6.026], [3.063, 1.044, 9.68], [0.47, 7.751, 3.293], [3.31, 7.755, 7.721], [2.111, 3.198, 8.464], [10.615, 6.194, 4.883], [1.576, 9.883, 9.486], [3.917, 10.179, 8.198], [6.682, 10.475, 10.781], [10.834, 10.885, 6.498], [10.305, 10.484, 9.363], [1.435, 2.311, 3.193], [6.362, 4.49, 3.428], [0.87, 1.796, 5.751], [5.743, 8.712, 6.949], [8.645, 0.538, 6.969], [10.91, 3.859, 4.592], [7.344, 7.02, 6.595], [10.793, 8.039, 0.748], [4.546, 8.342, 0.861], [8.591, 0.726, 10.266], [0.528, 10.089, 2.124], [6.811, 8.444, 4.803], [8.759, 5.485, 10.79], [4.073, 3.422, 10.228], [9.768, 3.275, 0.009], [3.995, 5.527, 8.694], [10.79, 4.164, 9.115], [2.284, 8.068, 1.44], [6.921, 0.218, 8.613], [1.795, 0.496, 7.469], [8.191, 4.065, 1.68], [9.19, 9.284, 7.077], [5.208, 6.459, 2.668], [1.964, 5.983, 4.159], [1.98, 5.052, 10.283], [9.31, 7.081, 7.9], [5.3, 10.557, 4.299], [3.602, 9.365, 5.675], [4.516, 2.298, 7.878], [9.299, 9.832, 1.182], [2.735, 1.315, 1.528], [7.366, 0.898, 1.826], [7.874, 10.828, 4.162], [4.916, 0.397, 1.418], [9.834, 0.698, 2.712], [4.924, 3.049, 5.37], [10.504, 1.826, 9.351], [8.827, 4.924, 4.157], [8.104, 2.447, 3.778], [2.54, 3.765, 5.049], [6.576, 9.525, 2.302], [10.758, 0.647, 0.357], [3.027, 10.179, 0.784], [2.831, 10.765, 3.755], [6.471, 1.221, 6.517], [10.473, 5.167, 1.628], [3.907, 0.755, 5.827]], "P": [[3.832, 10.637, 4.812], [9.415, 4.565, 0.819], [10.398, 10.899, 1.561], [0.868, 7.011, 4.624]], "Si": [[3.609, 4.981, 10.185], [0.806, 8.463, 1.9], [6.37, 10.797, 1.262], [1.143, 2.918, 4.656], [2.563, 10.898, 8.728], [3.059, 6.185, 7.516], [4.99, 1.845, 6.423], [4.162, 8.975, 7.168], [3.445, 2.486, 9.062], [7.877, 3.974, 3.283], [1.276, 4.53, 8.897], [6.662, 9.769, 3.907], [5.156, 6.859, 1.094], [7.832, 6.783, 10.487], [8.255, 0.98, 3.154]]}}, "structure_relaxed_by_dft": {"cubic_cell_side_angstrom": 11.068, "positions_angstrom": {"B": [[6.639, 8.075, 6.129], [9.998, 0.648, 10.024], [3.971, 3.333, 4.392], [7.357, 0.619, 7.38], [10.144, 4.972, 4.502], [7.966, 6.912, 7.828], [10.361, 3.061, 9.838], [7.467, 0.104, 9.876], [3.569, 0.296, 1.223], [2.683, 2.009, 2.687], [0.803, 0.731, 6.594], [5.268, 5.297, 3.337], [9.589, 10.581, 6.868], [9.602, 8.647, 0.518], [3.303, 8.903, 1.015], [9.926, 8.281, 7.734], [0.285, 9.658, 9.083], [2.948, 5.262, 4.885]], "O": [[4.286, 5.766, 0.349], [7.279, 6.683, 8.998], [1.197, 7.883, 5.756], [3.816, 2.459, 3.325], [8.694, 8.149, 10.734], [4.108, 4.806, 3.943], [6.653, 6.824, 0.507], [1.525, 5.687, 7.786], [0.024, 8.508, 8.4], [3.51, 5.794, 6.038], [3.073, 1.052, 9.695], [0.473, 7.764, 3.322], [3.319, 7.779, 7.714], [2.112, 3.213, 8.482], [10.621, 6.2, 4.893], [1.58, 9.898, 9.479], [3.931, 10.206, 8.199], [6.677, 10.483, 10.788], [10.86, 10.891, 6.518], [10.31, 10.476, 9.368], [1.436, 2.312, 3.197], [6.358, 4.506, 3.424], [0.867, 1.796, 5.747], [5.756, 8.733, 6.955], [8.64, 0.485, 6.934], [10.915, 3.865, 4.591], [7.343, 7.02, 6.613], [10.795, 8.051, 0.778], [4.543, 8.354, 0.859], [8.599, 0.707, 10.279], [0.51, 10.102, 2.154], [6.832, 8.456, 4.814], [8.777, 5.495, 10.833], [4.089, 3.436, 10.222], [9.753, 3.269, 0.01], [3.996, 5.554, 8.703], [10.804, 4.171, 9.148], [2.285, 8.099, 1.472], [6.939, 0.203, 8.608], [1.81, 0.525, 7.481], [8.203, 4.066, 1.692], [9.231, 9.252, 7.039], [5.202, 6.483, 2.676], [1.954, 5.995, 4.175], [1.993, 5.067, 10.298], [9.325, 7.061, 7.912], [5.314, 10.562, 4.303], [3.612, 9.386, 5.675], [4.505, 2.298, 7.868], [9.301, 9.85, 1.192], [2.731, 1.331, 1.509], [7.36, 0.893, 1.825], [7.887, 10.834, 4.154], [4.908, 0.384, 1.422], [9.833, 0.718, 2.696], [4.93, 3.054, 5.366], [10.511, 1.82, 9.363], [8.827, 4.931, 4.161], [8.091, 2.451, 3.781], [2.537, 3.77, 5.055], [6.575, 9.524, 2.301], [10.776, 0.627, 0.355], [3.019, 10.196, 0.755], [2.855, 10.766, 3.735], [6.466, 1.208, 6.513], [10.495, 5.13, 1.638], [3.91, 0.759, 5.804]], "P": [[3.845, 10.645, 4.801], [9.424, 4.553, 0.832], [10.404, 10.91, 1.566], [0.859, 7.016, 4.642]], "Si": [[3.623, 4.995, 10.194], [0.801, 8.476, 1.928], [6.362, 10.8, 1.261], [1.137, 2.922, 4.657], [2.572, 10.918, 8.734], [3.055, 6.209, 7.525], [4.991, 1.844, 6.415], [4.176, 9.0, 7.171], [3.449, 2.492, 9.065], [7.87, 3.983, 3.291], [1.276, 4.546, 8.917], [6.673, 9.772, 3.906], [5.165, 6.878, 1.099], [7.847, 6.788, 10.514], [8.253, 0.986, 3.149]]}}, "run_times": ["melt and quench on the learned potential PET-MAD-S 1.6 (with VASP's single points, to correct its pressure), 6 runs (101 to 104 atoms): 6,921 to 10,948 s each on 4 vCPUs (AMD EPYC).", "r²SCAN+rVV10 relaxation in VASP, 6 runs (101 to 104 atoms): 404 to 704 s each on 16 vCPUs (AMD EPYC).", "r²SCAN response to a field in VASP, 4 runs (101 to 104 atoms): 1,361 to 1,785 s each on 16 vCPUs (AMD EPYC, Intel Xeon).", "r²SCAN+rVV10 force constants in VASP, 4 runs (101 to 104 atoms): 490 to 831 s each on 16 vCPUs (AMD EPYC, Intel Xeon).", "r²SCAN+rVV10 elastic constants in VASP, 5 runs (101 to 104 atoms): 753 to 1,568 s each on 16 vCPUs (AMD EPYC).", "HSE06 levels in VASP, 4 runs (101 to 104 atoms): 156 to 201 s each on 16 vCPUs (AMD EPYC).", "r²SCAN optical spectrum in VASP, 4 runs (101 to 104 atoms): 539 to 689 s each on 16 vCPUs (AMD EPYC).", "r²SCAN response to a field in VASP (again, by damped steps, as the Born charges had missed their sum rule), 3 runs (101 to 104 atoms): 947 to 2,045 s each on 16 vCPUs (AMD EPYC, Intel Xeon).", "r²SCAN+rVV10 elastic constants in VASP, with no result: 1,123 s on 16 vCPUs (AMD EPYC)."]}